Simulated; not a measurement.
{"formula": "Ba3Zn3Ge2", "space_group": "Cmcm", "property": "orbital make-up of the electronic states", "method": {"name": "r²SCAN, with Löwdin's projections of the states", "program": "our DFT code", "known_error": "In our tests on 61 crystals, our DFT code and VASP agreed within 0.05 eV on a centre and 1 point on a share nine times in ten, but another choice of orbitals often changes a share by 10 to 60% of itself, and typically moves a centre by 0.1 eV, or by 0.3 for an early metal's d and 0.7 for a metal's p."}, "notes": ["Our DFT code projects the states on free atoms' orbitals, made orthogonal by Löwdin's method, and our own script averages over energy, so counts and shares are approximate.", "A shell's centre is the mean energy of the middle 80% of its filled states, over all its element's atoms, and its marks are the means around their 10% and 90% points. Its count includes its share of the bonds, so a formally empty shell has one too.", "In our tests against measurement (in arXiv:1505.05245 and arXiv:2007.11150), r²SCAN put the d states of Zn and Cd 1.6 to 3.2 eV too high.", "Energies are from the Fermi level, and states are counted down to −17 eV. A shell may have gaps between its marks, so its centre is a mean and needn't be a level. Weight in a distant band can pull a mark far out, and the centre too.", "Densities of states are of both spins, and are converged to about 5%, except beside narrow peaks and in dips. Those at the Fermi level are averaged over about 0.1 eV, so beside a steep edge they take in its tail.", "The rest of the states lies in shells that aren't named, such as most elements' outer s, or in no orbital, as between the atoms. Most metals' empty p shells aren't projected on, so their neighbours' counts and shares take in part of that weight.", "The empty d shell of Ba is projected on for the shares, and not for the counts.", "The d shell of Ba is wide enough to take in part of the neighbours' states, so its weight at the Fermi level can be too high.", "These states are calculated without spin–orbit coupling, which would split Ba 5p."], "structure": {"cell": {"a": 4.404, "b": 12.559, "c": 17.175}, "sites": [["Ba", "4c", 0, 0.0492, 0.25], ["Ba", "8f", 0, 0.3466, 0.0908], ["Zn", "4c", 0, 0.7575, 0.25], ["Zn", "8f", 0, 0.0697, 0.0563], ["Ge", "8f", 0, 0.3637, 0.6128]], "relaxed_in": "r²SCAN", "starting_structure": "a calculated one from the Alexandria database"}, "values": {"filled_shells": {"Ba 5p": {"electrons_per_atom": 6.0, "centre_eV": -13.89, "lower_mark_eV": -14.1, "upper_mark_eV": -13.7}, "Zn 3d": {"electrons_per_atom": 10.0, "centre_eV": -7.27, "lower_mark_eV": -7.6, "upper_mark_eV": -7.0}, "Ge 4s": {"electrons_per_atom": 1.8, "centre_eV": -7.93, "lower_mark_eV": -8.8, "upper_mark_eV": -4.0}, "Ge 4p": {"electrons_per_atom": 4.2, "centre_eV": -1.69, "lower_mark_eV": -4.8, "upper_mark_eV": -0.5}}, "states_at_the_fermi_level_per_eV_per_atom": 0.48, "mean_states_per_eV_per_atom_in_ranges_from_the_fermi_level": {"−1.5 to 0 eV": 0.64, "−0.3 to 0 eV": 0.45, "0 to 0.3 eV": 0.57, "0 to 1.5 eV": 0.55}, "shares_at_the_fermi_level_percent": {"Ba 5d": 48, "Ge 4p": 20, "Ge 4s": 1, "Zn 3d": 1, "the rest": 30}, "states_at_the_fermi_level_per_eV_per_atom_of_its_element": {"Ba 5d": 0.61, "Zn 3d": 0.007, "Ge 4s": 0.018, "Ge 4p": 0.39}}, "ground_state": {"method": "r²SCAN", "program": "our DFT code", "energy_above_hull_meV_per_atom": 73, "magnetic_order": "none"}, "notes_on_the_results": {"notes": ["Within 1.5 eV of the Fermi level the density of states, per eV and atom and averaged over about 0.1 eV, is highest (0.98) at −0.80 eV. It stays above half of that from −1.78 to −0.38 eV, which reaches beyond those 1.5 eV. Within 1.5 eV of the Fermi level it is lowest (0.38) at +0.55 eV."]}, "run_times": {"this_property": ["Our DFT code, r²SCAN single point with density of states, 2 runs (16 atoms, 243 k-points, 1,024-point k-mesh for the density of states): 1.7 min each on 16 vCPUs (AMD EPYC).", "Of these, the runs added for the analysis of the shells (methods run: r²SCAN) used 28 vCPU-minutes.", "Of these, the runs added for the analysis of the Fermi level (methods run: r²SCAN) used 28 vCPU-minutes.", "A calculation may also rest on runs that weren't added for it."]}}